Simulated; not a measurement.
{"formula": "Zr2NiZn3", "space_group": "P6_3/mmc", "property": "Bader charges", "method": {"name": "r²SCAN, with Bader's analysis of the density", "program": "our DFT code", "known_error": "In our tests on over 100 crystals, our DFT code's and VASP's mean charges of an element differed by 0.01 e in the median, and by about 0.3 e at most, in perchlorates, where our DFT code's match a calculation with all the electrons."}, "notes": ["A Bader charge is not an oxidation state: in a salt it's usually smaller, and in an alloy it also counts how the atoms share the space.", "Our own script averages the atoms' charges, and gives any maximum of the density on a bond between two like atoms of a non-metal or metalloid to those atoms.", "Electrons between the atoms, as in an electride, count as an atom's unless the density has a maximum there.", "The remaining notes are on the crystal's structure and ground state.", "r²SCAN can give a metal moments that are too large, or that the real one lacks, and can choose the wrong order."], "structure": {"cell": {"a": 5.135, "c": 8.311}, "sites": [["Zr", "4f", "1/3", "2/3", 0.0591], ["Ni", "2a", 0, 0, 0], ["Zn", "6h", 0.8344, 0.6688, 0.25]], "relaxed_in": "r²SCAN", "starting_structure": "a calculated one from the Alexandria database"}, "values": {"mean_charges_e": {"Zr": 1.18, "Ni": -0.87, "Zn": -0.49}, "mean_basin_volumes_Å3": {"Zr": 16.2, "Ni": 16.1, "Zn": 15.5}}, "ground_state": {"method": "r²SCAN", "program": "our DFT code", "energy_above_hull_meV_per_atom": 59, "magnetic_order": "ferromagnetic"}, "run_times": {"this_property": ["Our DFT code, r²SCAN single point with Bader charges (12 atoms, 864 k-points, spin-polarised): 46 s on 16 vCPUs (AMD EPYC)."]}}